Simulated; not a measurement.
{"formula": "Ac3TaO7", "space_group": "Cmcm", "property": "spin–orbit splittings at the band edges", "method": {"name": "r²SCAN with spin–orbit coupling", "program": "dft", "known_error": "In our tests on 11 semiconductors with no atom heavier than tellurium, r²SCAN's split-off energies were typically 5% under the measured ones (in Carrier and Wei, arXiv:cond-mat/0403409), while its gaps are usually too narrow, and its spin splittings have had only one test against measurement (Sakano et al., arXiv:1205.3005)."}, "notes": ["The bands, and so the gap, were made self-consistent with spin–orbit coupling, with no atom moved.", "The crystal has an inversion, which with time reversal keeps every level twofold, so no band's spins are split.", "Coordinates of k are in the reciprocal axes of the conventional cell.", "The remaining notes are on the crystal's structure and ground state.", "In a wide-gap oxide of Ti, V, Nb, Ta, Mo or W, the gap in r²SCAN is typically 0 to 15% below the measured edge of absorption, by our tests.", "With spin–orbit coupling a gap in r²SCAN is usually too narrow, so it needn't be nearer the real one than the gap without."], "caution": "The crystal's structure or ground state is in some doubt; see the notes after the results.", "structure": {"cell": {"a": 11.592, "b": 7.77, "c": 7.941}, "sites": [["Ac", "4a", 0, 0, 0], ["Ac", "8g", 0.2248, 0.3046, 0.25], ["Ta", "4b", 0, 0.5, 0], ["O", "4c", 0, 0.4411, 0.25], ["O", "8g", 0.1298, 0.0279, 0.25], ["O", "16h", 0.1212, 0.3203, 0.5334]], "relaxed_in": "r²SCAN", "starting_structure": "a calculated one from the Alexandria database"}, "values": {"r²SCAN_gap_without_the_coupling_eV": 4.02, "r²SCAN_gap_with_the_coupling_eV": 3.86, "valence_top_at": "zone-boundary point k = (1, 0, 0)", "conduction_bottom_at": "Γ", "valence_spin_splitting_meV": 0, "valence_spin_splitting_coefficient_α_eV_Å": 0, "conduction_spin_splitting_meV": 0, "conduction_spin_splitting_coefficient_α_eV_Å": 0}, "ground_state": {"method": "r²SCAN", "program": "dft", "energy_above_hull_meV_per_atom": 0, "magnetic_order": "none"}, "notes_on_the_results": {"notes": ["Without the coupling, neither edge is a threefold level that lies clear of the other bands, so no split-off energy is given.", "The remaining notes are on the crystal's structure and ground state.", "Learned potentials relaxed some other structures of this formula and put them higher, and DFT didn't calculate them, so one may still be lower."]}, "run_times": {"this_property": ["r²SCAN+SOC single point with band energies (22 atoms, 36 k-points, with a search for the band edges over many further k-points): 16 min on 16 vCPUs (Intel Xeon)."]}}